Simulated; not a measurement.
{"formula": "RaZrN2", "space_group": "P4/nmm", "property": "electric field gradients and quadrupole couplings", "method": {"name": "r²SCAN", "program": "dft", "known_error": "In our tests on 74 crystals, 83 quadrupole couplings of various elements lay typically 10% from the measured ones, and within 25% four times in five, though small ones can be far off."}, "notes": ["The gradients are for atoms at rest. Vzz is the tensor's principal value of largest size. A coupling is the size of eQVzz/h, for the isotope's tabulated quadrupole moment Q (Stone, IAEA, INDC(NDS)-0833, 2021). A site's number counts its element's sites in the structure's order.", "We haven't compared a gradient at Ra with measurement, so the known error doesn't cover it.", "The values leave out spin–orbit coupling.", "The remaining notes are on the crystal's structure and ground state.", "Nearly all the compounds of Ra from which the hull is built are copies of like elements' compounds, so a missing competing phase is likelier than usual.", "The gap in r²SCAN is typically 20 to 30% too narrow, by our tests."], "structure": {"origin_choice": 2, "cell": {"a": 4.212, "c": 8.61}, "sites": [["Ra", "2c", 0.25, 0.25, 0.3451], ["Zr", "2c", 0.25, 0.25, 0.9161], ["N", "2a", 0.75, 0.25, 0], ["N", "2c", 0.25, 0.25, 0.6855]], "relaxed_in": "r²SCAN", "starting_structure": "a guess, made by putting other elements into another crystal's structure, with its cell estimated from like compounds, by learned potentials and a fit to DFT's volumes"}, "values": {"sites": {"Ra": {"Vzz_1e21_V_per_m2": 24.2, "asymmetry": 0.0}, "Zr": {"Vzz_1e21_V_per_m2": 3.54, "asymmetry": 0.0, "isotope": "91Zr", "quadrupole_coupling_size_MHz": 15.0, "highest_NQR_line_MHz": 4.51}, "N1": {"Vzz_1e21_V_per_m2": 1.07, "asymmetry": 0.0, "Vzz_axis": "along c", "isotope": "14N", "quadrupole_coupling_size_MHz": 0.529, "highest_NQR_line_MHz": 0.397}, "N2": {"Vzz_1e21_V_per_m2": -1.86, "asymmetry": 0.0, "Vzz_axis": "along c (towards a neighbouring Zr)", "isotope": "14N", "quadrupole_coupling_size_MHz": 0.918, "highest_NQR_line_MHz": 0.688}}}, "ground_state": {"method": "r²SCAN", "program": "dft", "energy_above_hull_meV_per_atom": 0, "magnetic_order": "none"}, "notes_on_the_results": {"notes": ["By Löwdin's projections, N1's p orbital along the axis of Vzz holds 1.44 electrons, and the two across it 1.42 each on average; N2's p orbital along the axis of Vzz holds 1.39 electrons, and the two across it 1.40 each on average. These counts move charge from anions to cations, so they compare only between sites with like neighbours, and to about 0.03 electron. In our tests an imbalance of under 0.2 electron followed the gradient poorly."]}, "run_times": {"this_property": ["r²SCAN single point with electric field gradients (8 atoms, 294 k-points): 11 s on 4 vCPUs (Intel Xeon).", "r²SCAN single point (8 atoms, 294 k-points): 19 s on 4 vCPUs (Intel Xeon).", "Together these used 2.0 vCPU-minutes."]}}